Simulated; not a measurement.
{"formula": "Y2BiFeO7", "space_group": "Imma", "property": "refractive index and optical absorption", "method": {"name": "r²SCAN+U by independent particles, moved to HSE06's gap, without excitons, local fields, phonons or spin–orbit coupling", "program": "dft", "known_error": "We have no test on magnets, and in our tests on 54 other crystals with direct gaps over 1.2 eV, it missed the refractive index measured below the gap by 3% on average."}, "notes": ["In a magnet one shift for all transitions is crude, and those within an ion's own shell, which colour many such crystals, are missing. If p, d or f levels of Bi form a band edge, spin–orbit coupling mixes them, which can brighten a weak or forbidden transition, though not one that parity forbids.", "The onsets share the error of HSE06's gap. In our tests on 44 magnetic insulators of 3d metals, HSE06 missed the measured gap, mostly an edge of absorption, by 0.7 eV on average, and was usually too wide.", "The remaining notes are on the crystal's structure and ground state.", "In our tests on oxides, the gap in r²SCAN with a U missed measured ones by 0.5 eV on average, and was about as often too wide as too narrow.", "r²SCAN+U can choose the wrong magnetic order, or give one to a crystal that really has none."], "structure": {"cell": {"a": 7.291, "b": 7.432, "c": 10.373}, "sites": [["Y", "4a", 0, 0, 0], ["Y", "4c", 0.25, 0.25, 0.25], ["Bi", "4b", 0, 0, 0.5], ["Fe", "4d", 0.25, 0.25, 0.75], ["O", "4e", 0, 0.25, 0.1243], ["O", "4e", 0, 0.25, 0.4034], ["O", "4e", 0, 0.25, 0.8293], ["O", "16j", 0.2165, 0.0379, 0.6265]], "relaxed_in": "r²SCAN+U (U = 2.5 eV on Fe)", "starting_structure": "a guess, made by putting other elements into another crystal's structure, and relaxing or resizing it with learned potentials"}, "values": {"refractive_index_at_long_wavelengths": 2.21, "electronic_permittivity": 4.9, "refractive_index_at_589_nm": 2.39, "refractive_index_at_589_nm_by_polarisation": {"along a": 2.51, "along b": 2.29, "along c": 2.36}, "birefringence_at_long_wavelengths": 0.182, "birefringence_at_589_nm": 0.22, "abbe_number": null, "onset_of_direct_absorption_at_1_per_μm_eV": 2.47, "onset_above_band_gap_eV": 0.54, "onset_of_direct_absorption_at_10_per_μm_eV": 2.65, "direct_absorption_at_589_nm_per_μm": 0, "efficiency_of_an_ideal_solar_cell_0.5_μm_thick_by_direct_absorption_percent": 10.3}, "ground_state": {"method": "r²SCAN+U", "program": "dft", "energy_above_hull_meV_per_atom": 20, "magnetic_order": "antiferromagnetic"}, "notes_on_the_results": {"notes": ["Every transition is moved up by 0.85 eV, which makes the least direct gap 2.35 eV, as in HSE06. The band gap in HSE06 is 1.93 eV, and without phonons nothing is absorbed between the two.", "The transition across r²SCAN+U's least direct gap, at Γ, is forbidden or nearly so: its Kane energy 2|p|²/m is under 0.01 eV. The first transition at that point whose mean Kane energy is 1 eV or more lies 0.75 eV higher.", "The polarisations' onsets lie close together: their spread, from where one reaches 1 per μm to where all do, is 0.03 eV.", "Up to 9 eV, the mean ε₂, smoothed, has 5 peaks, of which the lowest in energy and the most prominent are 1.7 at 2.7 eV, 3.3 at 4.9 eV, 3.6 at 5.9 eV and 5.2 at 8.4 eV.", "The mean index rises by 0.3501 from 656 to 486 nm, for an Abbe number of 4.0, which doesn't count, since the crystal absorbs at or near those wavelengths.", "Sunlight (AM1.5G) offers 16.2 mA/cm² above the band gap of 1.93 eV, of which a film 500 nm thick on a mirror, with no reflection at its front, absorbs 6.9 by direct transitions. With only the radiative loss of a perfect absorber with that gap, a film's efficiency would be 10.3%. With so indirect a gap a real film also absorbs with a phonon's help, as silicon does, and could be far more efficient."]}, "run_times": {"this_property": ["HSE06 single point with band energies (22 atoms, 3×3×3 k-mesh, bands at 5 k-points, spin-polarised): 47 s on 16 vCPUs (AMD EPYC).", "r²SCAN+U single point with independent-particle optics, 2 runs (22 atoms, 5×5×5 k-mesh, spin-polarised): 46 s (1 k-point for the optics, 58 empty bands) and 15 min (93 empty bands) on 16 vCPUs (AMD EPYC).", "Together these used 4.4 vCPU-hours."]}}